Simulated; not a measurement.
{"formula": "TlBr", "space_group": "Pm-3m", "property": "effective masses", "method": {"name": "r²SCAN+rVV10 without spin–orbit coupling or phonons, as the bare bands' conductivity masses, averaged over each edge's carriers at 300 K", "program": "The DFT code and BoltzTraP2 26.3.1", "known_error": "Without spin–orbit coupling, masses in compounds of Tl, Pb, Bi, Po or At can be far off, and in our tests on two lead chalcogenides were about four times the measured ones or more."}, "notes": ["The distance to the next band is the least at one k-point, among the states within 0.1 eV of the edge.", "Spin–orbit coupling on its heavy atoms can change the masses markedly.", "The remaining notes are on the crystal's structure and ground state.", "Without spin–orbit coupling, the gap in r²SCAN+rVV10 of a halide of Tl or Pb is typically about 10% too narrow.", "With spin–orbit coupling a gap in r²SCAN+rVV10 is usually too narrow, so it needn't be nearer the real one than the gap without."], "caution": "Some of these results are doubtful; see the notes after them.", "structure": {"cell": {"a": 3.946}, "sites": [["Tl", "1a", 0, 0, 0], ["Br", "1b", 0.5, 0.5, 0.5]], "relaxed_in": "r²SCAN+rVV10", "starting_structure": "a measured one from the Crystallography Open Database"}, "values": {"electron_mass_mₑ": 0.22, "electron_density_of_states_mass_mₑ": 0.44, "effective_density_of_conduction_states_at_300_K_per_cm3": 7.4e+18, "conduction_bottom_at": "X", "distance_to_the_next_conduction_band_eV": 3.81, "hole_mass_mₑ": 0.42, "hole_density_of_states_mass_mₑ": 0.84, "effective_density_of_valence_states_at_300_K_per_cm3": 1.9e+19, "valence_top_at": "X", "distance_to_the_next_valence_band_eV": 0.87}, "measured": ["Measured: electron mass 0.5 m_e (cubic, polaron).", "Measured: electron mass 0.52 m_e (polaron mass, low temperature, cyclotron resonance).", "Measured: hole mass 0.7 m_e (cubic, polaron)."], "ground_state": {"method": "r²SCAN+rVV10", "program": "dft", "energy_above_hull_meV_per_atom": 0, "magnetic_order": "none"}, "notes_on_the_results": {"notes": ["With spin–orbit coupling the conduction bottom is at R, so the electrons' masses may differ from these."]}, "run_times": {"this_property": ["r²SCAN+rVV10 single point with band energies, 6 runs (2 atoms, 128 k-points): from 5 s (bands at 251 k-points) to 9 s (bands at 116 k-points) on 4 vCPUs (Intel Xeon), summing to 44 s.", "BoltzTraP2, band interpolation and Boltzmann transport (2 atoms, 4 bands, 458 irreducible k-points): 33 s on 4 vCPUs (AMD EPYC).", "Together these used 5.1 vCPU-minutes."]}}